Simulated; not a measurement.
{"formula": "AgVTeO6", "space_group": "P-31c", "property": "relaxed structure and formation energy", "method": {"name": "r²SCAN", "program": "dft", "known_error": "On oxides and halides in our tests, it missed measured formation enthalpies by 0.07 eV per atom and volumes by 1% on average. Its competing phases and elements may have used any of our builds. Put on one zero, their energies agreed within 0.13 meV per atom in nine of ten, but about one magnetic run in fifty ended in another state."}, "notes": ["The values with spin–orbit coupling rest on a further run, with no atom moved. All the others leave it out.", "The hull is built from a list of measured and predicted phases of these elements, in the same method. Most of those were relaxed by a learned potential and then loosely by DFT, which in a few left the potential's cell as it was.", "In our tests the cohesive energies of 22 transition metals missed by 0.4 eV per atom on average, and a compound carries its elements' errors in proportion.", "The formation energy is relative to fcc Ag, bcc V, trigonal Te and O₂ molecules.", "Our list of phases has no other structure of this formula, so none was compared.", "r²SCAN puts Cu's and Ag's filled d levels too high, so such a compound's gap is typically 0.8 to 1.5 eV too narrow, and can close."], "caution": "Some of these results are doubtful; see the notes after them.", "values": {"formation_energy_eV_per_atom": -1.408, "energy_above_hull_meV_per_atom": 36, "cohesive_energy_eV_per_atom": 4.39, "band_gap_eV": 0.16, "gap_is_direct": false, "least_direct_gap_eV": 0.42, "density_g_per_cm3": 5.61, "volume_Å3_per_atom": 12.58, "magnetic_order": "none", "formation_energy_with_spin_orbit_eV_per_atom": -1.4, "band_gap_with_spin_orbit_eV": 0.15, "least_direct_gap_with_spin_orbit_eV": 0.39, "dimensions_of_bonding": 3, "is_polar": false, "nearest_neighbours_Å": {"V–O": 1.89, "Te–O": 1.93, "Ag–O": 2.43}, "neighbours": {"Ag": "6 O at 2.43 Å [AgO₆ octahedron]", "V": "6 O at 1.89 Å [VO₆ octahedron, angles 80 to 98°]", "Te": "6 O at 1.93 Å [TeO₆ octahedron, angles 78 to 98°]", "O": "1 V at 1.89 Å, 1 Te at 1.93 Å (V–O–Te 101°) and 1 Ag at 2.43 Å"}, "shortest_distances_of_other_pairs_Å": {"Ag–V": 3.87}, "lowest_mixture_of_other_formulas": [{"formula": "AgVO3", "space_group": "Cm", "share_of_atoms": 0.556, "formation_energy_eV_per_atom": -1.854, "structure_is_from": "the Materials Project"}, {"formula": "TeO3", "space_group": "R-3c", "share_of_atoms": 0.444, "formation_energy_eV_per_atom": -0.932, "structure_is_from": "the Materials Project"}], "energy_above_that_mixture_meV_per_atom": 36}, "structure": {"cell": {"a": 5.098, "c": 10.062}, "sites": [["Ag", "2b", 0, 0, 0], ["V", "2c", "1/3", "2/3", 0.25], ["Te", "2d", "2/3", "1/3", 0.25], ["O", "12i", 0.0067, 0.3863, 0.1445]], "relaxed_in": "r²SCAN", "before_relaxation": {"source": "a calculated one from the Alexandria database", "space_group": "P-31c", "cell": {"a": 5.177, "c": 10.358}, "sites": [["Ag", "2b", 0, 0, 0], ["V", "2c", "1/3", "2/3", 0.25], ["Te", "2d", "2/3", "1/3", 0.25], ["O", "12i", 0.0067, 0.386, 0.1458]]}}, "notes_on_the_results": {"notes": ["A learned potential took the relaxation's first steps, and DFT finished it. Its relaxation looked for no distortion of lower symmetry, except any that an order of spins or orbitals brings. A separate calculation of its harmonic phonons, in the same method, gave an imaginary mode. That may mean that the crystal would distort at 0 K. These values are for the structure as given.", "With a gap as narrow as this crystal's, r²SCAN can put the wrong valley lowest, as it does in Ge.", "Through its 6 O, Ag shares corners with 6 V and 6 Te. Through its 6 O, V shares edges with 3 Te, and corners with 6 Ag. Through its 6 O, Te shares edges with 3 V, and corners with 6 Ag.", "The relaxed crystal is itself among the listed phases, one from Alexandria.", "No lower state came from starting with parallel spins.", "The band gap is indirect, from M to Γ. The least direct gap lies at Γ.", "Spin–orbit coupling changes the gap by at most a third, and on average narrows the direct gaps by under a third of the least one, so the bands are taken not to be inverted by it."]}, "run_times": {"relaxation_and_ground_state": ["The learned potential PET-OMat, first guess at the structure, which DFT may not use (18 atoms): 9 s on 4 vCPUs (Intel Xeon).", "r²SCAN single point, 6 runs (18 atoms): from 4 s (75 k-points) to 33 s (48 k-points, spin-polarised) on 4 vCPUs, summing to 77 s.", "r²SCAN relaxation (18 atoms, 108 k-points, 7 steps): 11 s on 4 vCPUs (AMD EPYC 9R45).", "r²SCAN single point with band energies, 4 runs (18 atoms, 108 k-points): from 6 s (bands at 6 k-points) to 25 s (bands at 72 k-points) on 4 vCPUs, summing to 54 s.", "r²SCAN+SOC single point with band energies (18 atoms, 75 k-points, bands at 10 k-points): 8 s on 16 vCPUs (AMD EPYC).", "r²SCAN+SOC single point with band energies (18 atoms, 75 k-points, with a search for the band edges over many further k-points): 3 s on one H100 GPU.", "Together these used 12 vCPU-minutes and 3 s of an H100."]}}